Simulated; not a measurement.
{"formula": "Cu3TaNbO8", "space_group": "P1", "property": "refractive index and optical absorption", "method": {"name": "r²SCAN by independent particles, moved to HSE06's gap, without excitons, local fields, phonons or spin–orbit coupling", "program": "dft", "known_error": "We have no test on magnets, and in our tests on 54 other crystals with direct gaps over 1.2 eV, it missed the refractive index measured below the gap by 3% on average."}, "notes": ["The onsets share the error of HSE06's gap. In our tests on nine magnetic oxides of copper, HSE06's gap was always wider than the measured one, by 1.4 eV on average.", "The remaining notes are on the crystal's structure and ground state.", "r²SCAN can choose the wrong magnetic order, or give one to a crystal that really has none."], "caution": "Some of these results are doubtful; see the notes after them.", "values": {"refractive_index_at_long_wavelengths": 2.14, "electronic_permittivity": 4.58, "refractive_index_at_589_nm": 2.21, "refractive_index_at_589_nm_by_polarisation": {"at 32° from c": 2.06, "at 50° from a": 2.26, "at 17° from b": 2.29}, "birefringence_at_long_wavelengths": 0.203, "birefringence_at_589_nm": 0.234, "abbe_number": 21, "onset_of_direct_absorption_at_1_per_μm_eV": 3.48, "onset_above_band_gap_eV": 0.18, "onset_of_direct_absorption_at_10_per_μm_eV": 3.8, "direct_absorption_at_589_nm_per_μm": 0, "efficiency_of_an_ideal_solar_cell_0.5_μm_thick_by_direct_absorption_percent": 1.4}, "structure": {"cell": {"a": 5.191, "b": 5.453, "c": 6.028, "alpha": 73.53, "beta": 82.71, "gamma": 66.31}, "sites": [["Cu", "1a", 0, 0, 0], ["Cu", "1a", 0.0777, 0.8587, 0.5204], ["Cu", "1a", 0.5384, 0.9296, 0.7612], ["Ta", "1a", 0.3161, 0.3922, 0.1093], ["Nb", "1a", 0.7601, 0.4669, 0.415], ["O", "1a", 0.1759, 0.1898, 0.3913], ["O", "1a", 0.2743, 0.1857, 0.928], ["O", "1a", 0.3005, 0.7264, 0.8616], ["O", "1a", 0.3675, 0.6135, 0.3585], ["O", "1a", 0.7095, 0.2406, 0.1615], ["O", "1a", 0.7781, 0.1307, 0.6601], ["O", "1a", 0.8032, 0.6736, 0.5934], ["O", "1a", 0.9031, 0.6653, 0.1315]], "relaxed_in": "r²SCAN", "starting_structure": "a calculated one from the Materials Project"}, "ground_state": {"method": "r²SCAN", "program": "dft", "energy_above_hull_meV_per_atom": 35, "magnetic_order": "antiferromagnetic"}, "notes_on_the_results": {"notes": ["Every transition is moved up by 2.22 eV, which makes the least direct gap 3.38 eV, as in HSE06. The band gap in HSE06 is 3.29 eV, and without phonons nothing is absorbed between the two.", "The transition across r²SCAN's least direct gap is forbidden or nearly so: its Kane energy 2|p|²/m is under 0.01 eV. No transition at that point up to 3.0 eV higher has a mean Kane energy of 1 eV.", "Some polarisation reaches 1 per μm at 3.42 eV, and at 3.57 eV all of them do, a spread of 0.15 eV. The first polarisation lies at 27° from b and the last at 53° from b, 69° apart.", "Up to 10 eV, the mean ε₂, smoothed by 0.1 eV, has peaks of 1.9 at 4.1 eV, 1.8 at 5.2 eV, 4.9 at 6.4 eV and 5.0 at 7.0 eV.", "The shift exceeds the gap that it corrects, so the strength of the absorption near the edge is uncertain. Where that absorption is strong, the index is uncertain too, even at long wavelengths. In a magnet one shift for all transitions is crude, and those within an ion's own shell, which colour many such crystals, are missing.", "The remaining notes are on the crystal's structure and ground state.", "Without a U, the gap in r²SCAN of a compound with moments on an open d shell can be several times too narrow."]}, "run_times": {"this_property": ["HSE06 single point with band energies (26 atoms, 32 k-points, bands at 7 k-points, spin-polarised): 97 s on 16 vCPUs (AMD EPYC).", "r²SCAN single point with independent-particle optics (26 atoms, 168 k-points, 220 bands, k·p interpolation between the k-points, spin-polarised): 4.2 min on 16 vCPUs (AMD EPYC).", "r²SCAN single point with independent-particle optics (26 atoms, 168 k-points, 1 k-point for the optics, 53 empty bands, spin-polarised): 3.5 min on 16 vCPUs (AMD EPYC).", "Together these used 2.5 vCPU-hours."]}}